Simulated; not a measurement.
{"material": "amorphous Y₀.₇Nd₀.₃O₁.₅ on monolayer WSe₂", "family": "amorphous insulators on monolayer channels", "design": {"channel": "WSe2", "host": "Y", "guest": "Nd", "share": 0.3, "nitrogen": 0}, "what": "one periodic stack of partly crystallised Y₀.₇Nd₀.₃O₁.₅ and monolayer WSe₂, with two interfaces", "formula": "Nd14W12Y32H8O73Se24", "method": "A stack is periodic, with one perfect trigonal prismatic sheet of 12 formula units between the two faces of a film of the insulator. The film was melted and quenched alone by the learned potential PET-MAD, with every mass set to 25 u, and four hydrogens on each face, which extra anions balance (two H₂O in an oxide). Restraints kept it within 21 Å, the anions apart, and each hydrogen on an anion near its face. That potential, with D3's dispersion, laid the sheet on the film and set the stack's height. Then r²SCAN+rVV10 relaxed its atoms for up to about eight steps at Γ, and r²SCAN at one other k-point lined up the sheet and the film's middle by the potentials at their atoms. The insulator's edges are medians over 6 cells of the glass alone, which PET-MAD quenched and r²SCAN relaxed. They are from PBE0 with 1/ε∞ of exact exchange, in one snapshot of PET-MAD's zero-point and 300 K vibrations. The sheet is cut from the 2H crystal, as r²SCAN+rVV10 relaxes that. Its edges are the free sheet's in HSE06, each moved as spin–orbit coupling moves r²SCAN's. The code is our DFT code, but for the crystal, the spin–orbit shifts and the glass's ε∞, which are VASP's.", "check_against_measurements": {"summary": "This method failed its check, against 20 barriers for holes by photoemission on MoS₂ and WS₂ of one or more layers. A change of insulator was 1.31 eV off (root mean square), where 0.5 was allowed and predicting no change gives 1.28. The values were 1.0 eV off, and the worst, one each of TiO₂ and ZnO, 2.5 eV. Three changes of channel on silica were 0.95 eV off, against 0.57. Six conduction edges by internal photoemission were from 0.4 eV too low to 1.4 eV too high. These figures are from before hydrogen was tethered to the anions in the melt. The channel's gap, which the barrier for electrons subtracts, is unchecked, as are the density, the permittivity and the bonds.", "properties": {}}, "known_limit": "Where our DFT code holds a lanthanide's 4f shell in the core, it uses pslibrary's PAW files with an added f projector. That projector was set by agreement with VASP, so a repeat in VASP isn't wholly independent.", "caveats": ["The barriers rest on the dipoles of the film's faces, which the potential and the assumed amount of hydrogen set, and the standard errors leave that out. The potential feels no long-range field, and nothing keeps a film unpolarised. So a stack's barriers are for the film's middle, between faces whose own can differ by 2 eV. An insulator that is grown on a sheet may meet it quite differently, and its screening of the sheet's gap isn't included.", "A stack has a gap if r²SCAN gives it over 0.3 eV at its one k-point. The others are averaged in, and the mean is unsound if they are the majority.", "The learned potential treated Nd as La. DFT has Nd with its 4f shell in the core, so the edges leave out any 4f levels.", "By our own rule, a cell is partly crystallised if its cations' strongest Bragg peak is over half a perfect crystal's. Glassy ones have 0.15 to 0.4 of it, and some lie between.", "The hybrid's gaps of these glasses can miss those of real films by about 2 eV either way. Silica's is 9.9 eV against a measured 8.9 (Afanas'ev and Stesmans, 2000).", "The quick quench leaves defects in some films, such as molecules of water, or silicon with under four anions."], "this_stack": {"electron_barrier_ev": 2.763, "hole_barrier_ev": 0.791, "r2scan_gap_at_one_k_point_ev": 1.573}, "mean_of_all_stacks": {"electron_barrier_ev": 2.738, "hole_barrier_ev": 0.817, "percent_with_a_gap": 100.0}, "partly_crystallised": true, "strongest_bragg_peak_of_the_cations": 0.521, "closest_pair_across_without_hydrogen": {"atoms": "Se–O", "angstrom": 3.03}, "hydrogens_on_no_anion": 0, "oxygens_with_two_or_more_hydrogens": 0, "quench_ps": 15.6, "structure_from_learned_potential": {"lattice_angstrom": [[11.424, 0.0, 0.0], [-5.712, 9.894, 0.0], [0.0, 0.0, 26.351]], "sites_fractional": [["W", 0.1813, 0.6758, 0.0634], ["Se", 0.8479, 0.3411, 0.9999], ["Se", 0.8508, 0.3417, 0.1239], ["W", 0.347, 0.007, 0.063], ["Se", 0.0153, 0.675, 0.9997], ["Se", 0.0144, 0.674, 0.1266], ["W", 0.1799, 0.1721, 0.063], ["Se", 0.8478, 0.8398, 0.0008], ["Se", 0.8484, 0.8412, 0.1268], ["W", 0.3484, 0.5083, 0.0638], ["Se", 0.0132, 0.1708, 0.0003], ["Se", 0.0135, 0.1736, 0.1264], ["W", 0.5141, 0.8428, 0.063], ["Se", 0.1848, 0.511, 0.001], ["Se", 0.1808, 0.5073, 0.1264], ["W", 0.5145, 0.3404, 0.0631], ["Se", 0.1808, 0.0065, 0.9997], ["Se", 0.1807, 0.0071, 0.1265], ["W", 0.6821, 0.6745, 0.0638], ["Se", 0.3476, 0.3412, 0.0005], ["Se", 0.3461, 0.3388, 0.1254], ["W", 0.8468, 0.0067, 0.0636], ["Se", 0.5153, 0.6746, 0.0007], ["Se", 0.5156, 0.6778, 0.1259], ["W", 0.6803, 0.1739, 0.0627], ["Se", 0.3476, 0.8412, 0.9995], ["Se", 0.3478, 0.8417, 0.1264], ["W", 0.8492, 0.5093, 0.0627], ["Se", 0.5138, 0.1742, 0.9998], ["Se", 0.514, 0.1736, 0.126], ["W", 0.0151, 0.8405, 0.0635], ["Se", 0.6809, 0.5078, 0.0001], ["Se", 0.6822, 0.5065, 0.1261], ["W", 0.0164, 0.3406, 0.0626], ["Se", 0.6811, 0.0081, 0.0001], ["Se", 0.6811, 0.009, 0.1263], ["Y", 0.0954, 0.1555, 0.7675], ["Y", 0.3293, 0.8312, 0.6737], ["Y", 0.9074, 0.4505, 0.616], ["O", 0.9451, 0.5307, 0.353], ["Y", 0.5212, 0.5252, 0.4944], ["O", 0.5839, 0.0662, 0.4995], ["O", 0.8933, 0.3969, 0.6999], ["Y", 0.5969, 0.729, 0.2553], ["Nd", 0.8738, 0.2254, 0.5139], ["O", 0.6298, 0.6825, 0.6237], ["O", 0.157, 0.0624, 0.4118], ["Y", 0.9107, 0.7128, 0.3341], ["O", 0.6388, 0.2785, 0.7607], ["O", 0.3344, 0.3106, 0.3528], ["O", 0.1471, 0.8614, 0.3291], ["O", 0.7264, 0.8927, 0.8873], ["O", 0.4657, 0.0557, 0.6764], ["Nd", 0.4608, 0.837, 0.5003], ["Y", 0.2433, 0.2834, 0.4312], ["O", 0.158, 0.1572, 0.6091], ["Y", 0.6196, 0.0678, 0.4124], ["O", 0.2831, 0.7509, 0.3999], ["O", 0.3821, 0.5251, 0.4366], ["O", 0.1529, 0.5888, 0.7832], ["O", 0.9398, 0.6824, 0.7611], ["Y", 0.5467, 0.879, 0.836], ["O", 0.2988, 0.1802, 0.735], ["O", 0.1212, 0.3692, 0.3907], ["O", 0.2897, 0.4599, 0.6535], ["O", 0.8729, 0.6038, 0.2589], ["Y", 0.1753, 0.729, 0.5675], ["Y", 0.5646, 0.2478, 0.5142], ["Y", 0.9503, 0.468, 0.2744], ["Nd", 0.5572, 0.3547, 0.3855], ["Nd", 0.169, 0.024, 0.5395], ["O", 0.7126, 0.1045, 0.3383], ["Y", 0.1775, 0.3654, 0.3126], ["O", 0.1795, 0.9039, 0.6124], ["O", 0.5034, 0.3423, 0.6637], ["O", 0.9667, 0.4307, 0.4611], ["O", 0.414, 0.9262, 0.2594], ["Y", 0.5743, 0.1349, 0.2908], ["O", 0.4216, 0.2057, 0.2622], ["O", 0.8867, 0.9024, 0.6352], ["Nd", 0.8623, 0.5698, 0.4719], ["Y", 0.6579, 0.4608, 0.2555], ["O", 0.8388, 0.8795, 0.3528], ["O", 0.7471, 0.9294, 0.2442], ["O", 0.2101, 0.8857, 0.7239], ["O", 0.0433, 0.3431, 0.9017], ["Nd", 0.7929, 0.1936, 0.7512], ["O", 0.9716, 0.5901, 0.5498], ["Nd", 0.0006, 0.8088, 0.68], ["O", 0.0003, 0.3163, 0.5961], ["Nd", 0.8581, 0.8226, 0.8134], ["Y", 0.3341, 0.1426, 0.6461], ["Y", 0.2456, 0.0988, 0.3231], ["Y", 0.1917, 0.8809, 0.4149], ["O", 0.9834, 0.2702, 0.8058], ["O", 0.945, 0.9374, 0.739], ["Y", 0.8973, 0.3264, 0.3845], ["O", 0.0956, 0.145, 0.2959], ["O", 0.4291, 0.3001, 0.4664], ["O", 0.4451, 0.7309, 0.6875], ["Y", 0.9387, 0.1146, 0.6384], ["O", 0.7278, 0.2974, 0.2322], ["Y", 0.7706, 0.842, 0.5653], ["O", 0.9959, 0.0441, 0.838], ["O", 0.4472, 0.09, 0.3644], ["Nd", 0.1947, 0.553, 0.4484], ["O", 0.7308, 0.0503, 0.6746], ["O", 0.3681, 0.6576, 0.868], ["O", 0.9741, 0.7643, 0.4183], ["Y", 0.8675, 0.0561, 0.3018], ["Y", 0.6108, 0.0677, 0.6117], ["O", 0.1193, 0.243, 0.5021], ["Y", 0.2869, 0.7532, 0.3147], ["O", 0.7253, 0.2758, 0.5772], ["O", 0.4296, 0.8538, 0.5938], ["Nd", 0.9188, 0.9617, 0.4309], ["O", 0.9357, 0.8947, 0.5126], ["Y", 0.1582, 0.7757, 0.7949], ["O", 0.052, 0.8143, 0.8577], ["O", 0.505, 0.5163, 0.225], ["O", 0.2502, 0.3885, 0.7778], ["Y", 0.6226, 0.4912, 0.6096], ["O", 0.4043, 0.1464, 0.5689], ["O", 0.9596, 0.2919, 0.305], ["Y", 0.1751, 0.4625, 0.8361], ["Nd", 0.6803, 0.814, 0.7014], ["O", 0.427, 0.4606, 0.5685], ["O", 0.1403, 0.6373, 0.6458], ["Nd", 0.5752, 0.694, 0.3816], ["O", 0.6655, 0.6195, 0.309], ["O", 0.6942, 0.2941, 0.435], ["O", 0.6465, 0.5927, 0.7369], ["O", 0.8184, 0.5682, 0.6509], ["O", 0.0151, 0.2244, 0.7072], ["O", 0.5718, 0.7285, 0.5271], ["O", 0.6605, 0.8375, 0.7847], ["O", 0.7743, 0.0336, 0.5706], ["O", 0.4646, 0.7216, 0.3136], ["O", 0.5954, 0.8689, 0.4294], ["O", 0.846, 0.135, 0.4324], ["O", 0.2311, 0.8635, 0.4978], ["Nd", 0.1264, 0.4653, 0.7072], ["O", 0.6697, 0.5753, 0.428], ["Y", 0.7692, 0.4913, 0.7305], ["O", 0.3906, 0.9236, 0.8028], ["Y", 0.2057, 0.3532, 0.5755], ["O", 0.6724, 0.4771, 0.5294], ["Y", 0.8877, 0.1339, 0.8709], ["Nd", 0.4237, 0.4375, 0.7225], ["O", 0.1711, 0.5551, 0.2812], ["O", 0.7051, 0.0899, 0.8315], ["O", 0.2672, 0.6014, 0.5386], ["O", 0.6727, 0.3475, 0.3185], ["Y", 0.4357, 0.1024, 0.7562], ["Y", 0.4278, 0.6462, 0.6066], ["H", 0.394, 0.9113, 0.2237], ["H", 0.3893, 0.1823, 0.2278], ["H", 0.7371, 0.2725, 0.1981], ["H", 0.4476, 0.4728, 0.1962], ["H", 0.3944, 0.6457, 0.9015], ["H", 0.0897, 0.876, 0.8851], ["H", 0.722, 0.8553, 0.9204], ["H", 0.0611, 0.3704, 0.9366]]}, "structure_after_r2scan": {"lattice_angstrom": [[11.424, 0.0, 0.0], [-5.712, 9.894, 0.0], [0.0, 0.0, 26.351]], "sites_fractional": [["W", 0.1989, 0.7043, 0.0642], ["Se", 0.8659, 0.3717, 0.0014], ["Se", 0.8695, 0.3735, 0.1273], ["W", 0.366, 0.0383, 0.0639], ["Se", 0.0326, 0.7044, 0.0007], ["Se", 0.0335, 0.7046, 0.1284], ["W", 0.1971, 0.2014, 0.0638], ["Se", 0.8656, 0.8708, 0.0016], ["Se", 0.8663, 0.8707, 0.1288], ["W", 0.3663, 0.5382, 0.0641], ["Se", 0.0301, 0.2004, 0.0014], ["Se", 0.0327, 0.204, 0.1281], ["W", 0.5337, 0.8736, 0.064], ["Se", 0.2005, 0.5387, 0.0008], ["Se", 0.2, 0.5378, 0.1278], ["W", 0.5329, 0.3704, 0.0642], ["Se", 0.1983, 0.0357, 0.0005], ["Se", 0.1991, 0.037, 0.1277], ["W", 0.6995, 0.7047, 0.0651], ["Se", 0.3654, 0.3701, 0.0007], ["Se", 0.3631, 0.3675, 0.1259], ["W", 0.8645, 0.0368, 0.0654], ["Se", 0.5339, 0.7057, 0.0011], ["Se", 0.5323, 0.7073, 0.1272], ["W", 0.6996, 0.205, 0.0651], ["Se", 0.366, 0.8714, 0.0005], ["Se", 0.3657, 0.8717, 0.1272], ["W", 0.8672, 0.5393, 0.0646], ["Se", 0.5338, 0.2046, 0.0008], ["Se", 0.5321, 0.204, 0.128], ["W", 0.0325, 0.87, 0.0646], ["Se", 0.6998, 0.5385, 0.0013], ["Se", 0.6993, 0.5369, 0.128], ["W", 0.0341, 0.3708, 0.0641], ["Se", 0.7006, 0.0406, 0.0014], ["Se", 0.6987, 0.038, 0.1289], ["Y", 0.1018, 0.1588, 0.7646], ["Y", 0.3389, 0.8259, 0.678], ["Y", 0.9172, 0.4513, 0.609], ["O", 0.8859, 0.4927, 0.3642], ["Y", 0.5298, 0.5176, 0.4913], ["O", 0.5993, 0.0662, 0.5036], ["O", 0.9031, 0.4015, 0.6929], ["Y", 0.5453, 0.7375, 0.2605], ["Nd", 0.8574, 0.2012, 0.517], ["O", 0.6182, 0.6764, 0.6191], ["O", 0.1538, 0.0497, 0.4141], ["Y", 0.8816, 0.6981, 0.3448], ["O", 0.6534, 0.2864, 0.7561], ["O", 0.3324, 0.2955, 0.3524], ["O", 0.1274, 0.8437, 0.3332], ["O", 0.7015, 0.9276, 0.894], ["O", 0.4731, 0.0521, 0.6777], ["Nd", 0.4837, 0.8363, 0.507], ["Y", 0.25, 0.2757, 0.431], ["O", 0.1562, 0.1423, 0.6114], ["Y", 0.5965, 0.0568, 0.4131], ["O", 0.2119, 0.696, 0.4001], ["O", 0.3828, 0.5125, 0.4369], ["O", 0.1591, 0.5924, 0.7765], ["O", 0.9428, 0.6842, 0.7568], ["Y", 0.5492, 0.87, 0.827], ["O", 0.3114, 0.1844, 0.7375], ["O", 0.1185, 0.3539, 0.3956], ["O", 0.2888, 0.443, 0.6534], ["O", 0.8577, 0.5967, 0.2671], ["Y", 0.1863, 0.7388, 0.5654], ["Y", 0.5674, 0.2417, 0.5152], ["Y", 0.9036, 0.4359, 0.2847], ["Nd", 0.5566, 0.3407, 0.3839], ["Nd", 0.1835, 0.0312, 0.537], ["O", 0.6989, 0.1044, 0.3419], ["Y", 0.1623, 0.3537, 0.3164], ["O", 0.1792, 0.9016, 0.6109], ["O", 0.4994, 0.334, 0.661], ["O", 0.9657, 0.4074, 0.4676], ["O", 0.4213, 0.8743, 0.2612], ["Y", 0.5573, 0.1173, 0.2889], ["O", 0.3672, 0.1203, 0.2577], ["O", 0.8741, 0.8854, 0.638], ["Nd", 0.8585, 0.5422, 0.467], ["Y", 0.645, 0.4912, 0.2568], ["O", 0.8159, 0.8646, 0.3643], ["O", 0.718, 0.9264, 0.2541], ["O", 0.2092, 0.887, 0.7185], ["O", 0.0366, 0.3433, 0.8977], ["Nd", 0.8033, 0.2, 0.7423], ["O", 0.9873, 0.5938, 0.5436], ["Nd", 0.0032, 0.8052, 0.6746], ["O", 0.0026, 0.3031, 0.5916], ["Nd", 0.8752, 0.8253, 0.8035], ["Y", 0.3297, 0.1259, 0.6481], ["Y", 0.2275, 0.079, 0.326], ["Y", 0.1807, 0.8629, 0.419], ["O", 0.9846, 0.2784, 0.8001], ["O", 0.9637, 0.9446, 0.7336], ["Y", 0.8938, 0.3032, 0.3934], ["O", 0.0774, 0.1308, 0.302], ["O", 0.4347, 0.2903, 0.4652], ["O", 0.4443, 0.7137, 0.6914], ["Y", 0.938, 0.101, 0.6381], ["O", 0.7314, 0.2639, 0.2332], ["Y", 0.7771, 0.8297, 0.5643], ["O", 0.9889, 0.0451, 0.8342], ["O", 0.4401, 0.0817, 0.3644], ["Nd", 0.1965, 0.5391, 0.4531], ["O", 0.7312, 0.0401, 0.6758], ["O", 0.3646, 0.66, 0.8642], ["O", 0.9638, 0.7531, 0.4253], ["Y", 0.8504, 0.0428, 0.3118], ["Y", 0.6121, 0.0636, 0.6131], ["O", 0.1329, 0.2143, 0.5039], ["Y", 0.2483, 0.7211, 0.319], ["O", 0.7341, 0.2706, 0.576], ["O", 0.4387, 0.8517, 0.5988], ["Nd", 0.9308, 0.9596, 0.4379], ["O", 0.954, 0.9003, 0.518], ["Y", 0.1615, 0.7778, 0.789], ["O", 0.0626, 0.8249, 0.8524], ["O", 0.4895, 0.5384, 0.2212], ["O", 0.251, 0.3907, 0.774], ["Y", 0.6195, 0.4867, 0.6084], ["O", 0.4126, 0.1471, 0.572], ["O", 0.9462, 0.2753, 0.3141], ["Y", 0.1741, 0.4649, 0.8309], ["Nd", 0.6777, 0.8025, 0.6979], ["O", 0.4266, 0.462, 0.5645], ["O", 0.1626, 0.6328, 0.6417], ["Nd", 0.5664, 0.69, 0.3859], ["O", 0.6455, 0.6337, 0.3081], ["O", 0.6899, 0.2847, 0.4369], ["O", 0.6505, 0.5884, 0.7257], ["O", 0.8264, 0.5702, 0.644], ["O", 0.0167, 0.2222, 0.7043], ["O", 0.6128, 0.7362, 0.5083], ["O", 0.6716, 0.8152, 0.7852], ["O", 0.7695, 0.0153, 0.5725], ["O", 0.4147, 0.6731, 0.3246], ["O", 0.5165, 0.8449, 0.4225], ["O", 0.8343, 0.1065, 0.4355], ["O", 0.2545, 0.8798, 0.4984], ["Nd", 0.1296, 0.4605, 0.7045], ["O", 0.668, 0.559, 0.4196], ["Y", 0.7767, 0.4924, 0.7243], ["O", 0.3945, 0.9139, 0.7925], ["Y", 0.2064, 0.3315, 0.576], ["O", 0.6789, 0.4714, 0.5285], ["Y", 0.8781, 0.1372, 0.8619], ["Nd", 0.4248, 0.4307, 0.7192], ["O", 0.1278, 0.5289, 0.2841], ["O", 0.7, 0.0827, 0.8165], ["O", 0.2897, 0.6228, 0.5351], ["O", 0.6271, 0.3344, 0.3039], ["Y", 0.4539, 0.1104, 0.7561], ["Y", 0.4115, 0.6316, 0.6098], ["H", 0.3775, 0.8861, 0.2317], ["H", 0.3273, 0.1038, 0.2245], ["H", 0.7579, 0.2273, 0.2057], ["H", 0.4089, 0.4793, 0.2025], ["H", 0.386, 0.6554, 0.8993], ["H", 0.1009, 0.8991, 0.8761], ["H", 0.7084, 0.8678, 0.918], ["H", 0.0497, 0.3747, 0.9321]]}, "definitions": "The barrier for holes is the channel's valence edge less the insulator's, and that for electrons is the insulator's conduction edge less the channel's. By our own rule, the glass's valence edge passes over one filled level for every 20 anions, which in oxides usually puts it 0.2 to 0.7 eV under the highest, and with nitrogen can put it further. Its conduction edge passes over up to as many empty levels that are spread over fewer than ten atoms.", "run_times": ["r²SCAN and HSE06 on the channel in our DFT code, 2 runs (3 to 12 atoms): 24 to 45 s each on 16 vCPUs (AMD EPYC, Intel Xeon).", "melt, quench and vibrations of the glass with PET-MAD, 6 runs (100 atoms): 1,949 to 3,194 s each on 4 vCPUs (AMD EPYC).", "r²SCAN relaxation of the glass in our DFT code, 6 runs (100 atoms): 125 to 705 s each on 16 vCPUs (AMD EPYC).", "levels of the glass in our DFT code, once with HSE06 and twice with dielectric-dependent PBE0, 6 runs (100 atoms): 237 to 841 s each on 16 vCPUs (AMD EPYC, Intel Xeon).", "melt and quench of the film with PET-MAD, 16 runs (127 atoms): 1,577 to 3,429 s each on 4 vCPUs (AMD EPYC).", "relaxation of the sheet on the film with PET-MAD and D3, 16 runs (163 atoms): 368 to 1,013 s each on 4 vCPUs (AMD EPYC).", "r²SCAN+rVV10 relaxation of the stack in our DFT code, 16 runs (163 atoms): 98 to 196 s each on 16 vCPUs (AMD EPYC, Intel Xeon)."]}